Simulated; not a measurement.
{"formula": "CsV2I8", "space_group": "P-1", "property": "orbital make-up of the electronic states", "method": {"name": "r²SCAN+U+rVV10 (U = 1 eV on V), with Löwdin's projections of the states", "program": "our DFT code", "known_error": "In our tests on eleven compounds of Cr to Ni, VASP's U, which acts on other orbitals than our DFT code's, gave the d states 1 to 9 points more of the valence edge, in one made the lowest empty state another band's, and moved the d states' centre up by up to 0.4 eV and the anion's p down by up to 0.6 in the five where those were compared, while another choice of orbitals often changes a share by 10 to 60% of itself."}, "notes": ["Our DFT code projects the states on free atoms' orbitals, made orthogonal by Löwdin's method, and our own script averages over energy, so counts and shares are approximate.", "A shell's centre is the mean energy of the middle 80% of its filled states, over all its element's atoms, and its marks are the means around their 10% and 90% points. Its count includes its share of the bonds, so a formally empty shell has one too.", "Energies are from the Fermi level, and states are counted down to −17 eV. A shell may have gaps between its marks, so its centre is a mean and needn't be a level. Weight in a distant band can pull a mark far out, and the centre too.", "The U lowers the filled states of the shell that it acts on and raises the empty ones, so these figures depend on its size.", "Densities of states are of both spins, and are converged to about 5%, except beside narrow peaks and in dips. Those at the Fermi level are averaged over about 0.1 eV, so beside a steep edge they take in its tail.", "The empty d shell of Cs isn't projected on, though those of Ca, Sr and Ba are. So the other atoms' figures take in part of that weight, and can read up to about a fifth higher than they would beside one of those three.", "The rest of the states lies in shells that aren't named, such as most elements' outer s, or in no orbital, as between the atoms. Most metals' empty p shells aren't projected on, so their neighbours' counts and shares take in part of that weight.", "These states are calculated without spin–orbit coupling, which would split Cs 5p and I 5p.", "The remaining notes are on the crystal's structure and ground state.", "r²SCAN+U+rVV10 can choose the wrong magnetic order, or give one to a crystal that really has none.", "With a U, an order of the d orbitals can distort a crystal far more than it really does."], "caution": "The crystal's structure or ground state is in some doubt; see the notes after the results.", "structure": {"cell": {"a": 7.226, "b": 7.264, "c": 10.481, "alpha": 76.18, "beta": 82.92, "gamma": 60.2}, "sites": [["Cs", "1a", 0, 0, 0], ["V", "2i", 0.3376, 0.417, 0.745], ["I", "2i", 0.0075, 0.7808, 0.6694], ["I", "2i", 0.3198, 0.5639, 0.3244], ["I", "2i", 0.3294, 0.3288, 0.9982], ["I", "2i", 0.3408, 0.1073, 0.6686]], "relaxed_in": "r²SCAN+U+rVV10 (U = 1 eV on V)", "starting_structure": "a calculated one from the Alexandria database"}, "values": {"filled_shells": {"Cs 5p": {"electrons_per_atom": 6.0, "centre_eV": -7.92, "lower_mark_eV": -8.0, "upper_mark_eV": -7.9}, "V 3d": {"electrons_per_atom": 3.6, "centre_eV": -1.9, "lower_mark_eV": -3.2, "upper_mark_eV": -0.2}, "I 5p": {"electrons_per_atom": 5.3, "centre_eV": -1.94, "lower_mark_eV": -3.2, "upper_mark_eV": -0.8}}, "states_at_the_fermi_level_per_eV_per_atom": 0.58, "mean_states_per_eV_per_atom_in_ranges_from_the_fermi_level": {"−1.5 to 0 eV": 1.05, "−0.3 to 0 eV": 0.68, "0 to 0.3 eV": 0.3, "0 to 1.5 eV": 0.13}, "shares_at_the_fermi_level_percent": {"I 5p": 57, "V 3d": 42, "the rest": 1}, "states_at_the_fermi_level_per_eV_per_atom_of_its_element": {"V 3d": 1.33, "I 5p": 0.45}}, "ground_state": {"method": "r²SCAN+U+rVV10", "program": "our DFT code", "energy_above_hull_meV_per_atom": 108, "magnetic_order": "ferromagnetic"}, "notes_on_the_results": {"notes": ["Within 1.5 eV of the Fermi level the density of states, per eV and atom and averaged over about 0.1 eV, is highest (2.15) at −0.90 eV. It stays above half of that from −2.03 to −0.73 eV, which reaches beyond those 1.5 eV. Unaveraged, it is under 0.002, as in a gap or a very light band, from about +0.27 to +1.37 eV.", "The remaining notes are on the crystal's structure and ground state.", "The crystal's relaxation began in space group C2/m with 11 atoms in the primitive cell, and didn't keep that symmetry.", "The electrons with a U may settle in several states, and this is the lowest that a search found in this cell.", "The ground state's Fermi level lies about 0.3 eV below a gap of about 1.1 eV, with 1 hole between them for every 11 atoms.", "The crystal comes out as a metal with its U, which suits insulators: a U favours moments, and an order of charges or orbitals that would open a gap can be missed."]}, "run_times": {"this_property": ["Our DFT code, r²SCAN+U+rVV10 single point with density of states (44 atoms, 48 k-points, 210-point k-mesh for the density of states, spin-polarised): 48 min on 32 vCPUs (Intel Xeon)."]}}